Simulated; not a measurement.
{"formula": "LaMnO4", "space_group": "P2_1/c", "property": "relaxed structure and formation energy", "method": {"name": "r²SCAN+U (U = 1.7 eV on Mn)", "program": "dft", "known_error": "On oxides and halides with a U in our tests, it missed measured formation enthalpies by 0.03 eV per atom and volumes by 1% on average. Its competing phases and elements may have used any of our builds. Put on one zero, their energies agreed within 0.13 meV per atom in nine of ten, but about one magnetic run in fifty ended in another state."}, "notes": ["A learned potential took the relaxation's first steps, and DFT finished it. No distortion of lower symmetry was looked for, except any that an order of spins or orbitals brings, so the crystal may be unstable against one.", "The hull is built from a list of measured and predicted phases of these elements, in the same method. Most of those were relaxed by a learned potential and then loosely by DFT, which in a few left the potential's cell as it was.", "The energies of the metals with a U, and of O₂, F₂ and Cl₂, each have a shift that is fitted to measured formation enthalpies.", "A label such as O1 counts that element's sites, in the structure's order.", "The formation energy is relative to double hcp La, Mn's fitted energy and O₂'s fitted energy.", "In our tests on oxides, the gap in r²SCAN with a U missed measured ones by 0.5 eV on average, and was about as often too wide as too narrow.", "r²SCAN+U can choose the wrong magnetic order, or give one to a crystal that really has none."], "caution": "Some of these results are doubtful; see the notes after them.", "structure": {"cell": {"a": 6.666, "b": 7.257, "c": 8.381, "beta": 125.89}, "sites": [["La", "4e", 0.1794, 0.1558, 0.2807], ["Mn", "4e", 0.311, 0.6645, 0.1988], ["O", "4e", 0.1043, 0.6598, 0.6102], ["O", "4e", 0.1821, 0.0015, 0.7525], ["O", "4e", 0.3423, 0.6105, 0.0185], ["O", "4e", 0.394, 0.218, 0.1209]], "relaxed_in": "r²SCAN+U (U = 1.7 eV on Mn)", "before_relaxation": {"source": "a guess, made by putting other elements into another crystal's structure, and relaxing or resizing it with learned potentials", "space_group": "P2_1/c", "cell": {"a": 6.668, "b": 7.249, "c": 8.342, "beta": 125.49}, "sites": [["La", "4e", 0.1791, 0.1543, 0.2803], ["Mn", "4e", 0.3111, 0.6639, 0.1985], ["O", "4e", 0.1042, 0.6603, 0.6106], ["O", "4e", 0.1786, 0.0045, 0.7476], ["O", "4e", 0.3442, 0.6106, 0.0176], ["O", "4e", 0.3941, 0.2124, 0.118]]}}, "values": {"formation_energy_eV_per_atom": -2.536, "energy_above_hull_meV_per_atom": 61, "band_gap_eV": 1.57, "gap_is_direct": true, "least_direct_gap_eV": 1.57, "density_g_per_cm3": 5.21, "volume_Å3_per_atom": 13.69, "magnetic_order": "ferromagnetic", "kind_of_order_is_decided_in_this_method": false, "net_moment_μB_per_formula_unit": 2.0, "dimensions_of_bonding": 3, "is_polar": false, "nearest_neighbours_Å": {"Mn–O": 1.68, "La–O": 2.5}, "neighbours": {"La": "9 O at 2.50 to 2.87 Å [1 more O at 3.32 Å]", "Mn": "4 O (1 at 1.68, 2 at 1.69 and 1 at 1.70 Å) [MnO₄ tetrahedron, angles 99 to 116°]", "O1": "1 Mn at 1.70 Å and 3 La (1 at 2.59, 1 at 2.65 and 1 at 2.87 Å)", "O2": "1 Mn at 1.69 Å and 2 La at 2.50 and 2.53 Å", "O3": "1 Mn at 1.69 Å and 2 La at 2.52 and 2.61 Å", "O4": "1 Mn at 1.68 Å and 2 La at 2.50 and 2.51 Å"}, "shortest_distances_of_other_pairs_Å": {"La–Mn": 3.3}, "lowest_mixture_of_other_formulas": [{"formula": "La4Mn3O12", "space_group": "C2/m", "share_of_atoms": 0.528, "formation_energy_eV_per_atom": -2.978, "structure_is_from": "our own calculations"}, {"formula": "La4Mn6O19", "space_group": "I23", "share_of_atoms": 0.403, "formation_energy_eV_per_atom": -2.544, "structure_is_by_analogy": true}, {"formula": "O2", "share_of_atoms": 0.069}], "energy_above_that_mixture_meV_per_atom": 61}, "notes_on_the_results": {"notes": ["Through its 9 O, La shares edges with 6 La and 2 Mn, and corners with 5 Mn. Through its 4 O, Mn shares edges with 2 La, and corners with 5 La.", "Another structure of this formula, one built by analogy with a form of LaVO₄, in space group I4_1/amd, lies 16 meV per atom above the crystal.", "The relaxed crystal is itself among the listed phases, one built by analogy with a form of LaCrO₄.", "The magnetic order is undecided, since the lowest states are too close to rank with confidence.", "The gap depends on the order: in r²SCAN+U and on the same k-points, another state, with opposed spins and no net moment, has a gap that is 0.28 eV wider.", "Occupations of the d shells' natural orbitals, out of 1 for each spin, with U = 1.7 eV on Mn: Mn, majority 0.99 × 2, 0.49 × 2, 0.47 and minority 0.39 × 2, 0.37, 0.25, 0.24.", "The electrons with a U may settle in several states, and this is the lowest that a search found in this cell.", "The band gap is direct, at a point near k = (0.5, 0.41, 0). Both edges of the gap belong to the majority spin. Here k is in the reciprocal axes of the conventional cell."]}, "run_times": {"relaxation_and_ground_state": ["The learned potential PET-OMat, first guess at the structure, which DFT may not use (24 atoms): 7 s on 4 vCPUs (AMD EPYC).", "r²SCAN+U single point, 20 runs (spin-polarised): from 9 s (24 atoms, 36 k-points, light settings) to 85 s (24 atoms, 128 k-points) on 16 vCPUs (AMD EPYC), summing to 7.2 min.", "r²SCAN+U single point, 4 runs (24 atoms, light settings): from 13 s (16 k-points, spin-polarised) to 27 s (32 k-points, spin-polarised) on 4 vCPUs (AMD EPYC), summing to 74 s.", "r²SCAN+U search for the lowest filling of the orbitals, 2 runs (24 atoms, 8 k-points, spin-polarised, light settings): 19 to 29 s each on 4 vCPUs (AMD EPYC).", "r²SCAN+U relaxation (24 atoms, 36 k-points, spin-polarised, 6 steps): 20 s on 16 vCPUs (AMD EPYC).", "r²SCAN+U single point with band energies, 3 runs (24 atoms, 128 k-points, spin-polarised): from 32 s (bands at 9 k-points) to 41 s (bands at 76 k-points) on 16 vCPUs (AMD EPYC), summing to 1.9 min.", "Together these used 2.6 vCPU-hours."]}}